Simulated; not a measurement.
{"formula": "PbNpBr6", "space_group": "R-3", "property": "refractive index and optical absorption", "method": {"name": "r²SCAN+rVV10 by independent particles, moved to HSE06's gap, without excitons, local fields, phonons or spin–orbit coupling", "program": "dft", "known_error": "We have no test on magnets, and in our tests on 54 other crystals with direct gaps over 1.2 eV, it missed the refractive index measured below the gap by 3% on average."}, "notes": ["In a magnet one shift for all transitions is crude, and those within an ion's own shell, which colour many such crystals, are missing. With Pb and Np, spin–orbit coupling could lower the edge by anything from almost nothing to about 1.2 eV, and no value from this spectrum is corrected for that. If p, d or f levels of Pb and Np form a band edge, spin–orbit coupling mixes them, which can brighten a weak or forbidden transition, though not one that parity forbids. r²SCAN+rVV10 misplaces the f levels of Np, so the transitions from or to them are unreliable.", "Spin–orbit coupling, which is left out, splits a partly filled f shell, and may change the gap and this spectrum markedly.", "The onsets share the error of HSE06's gap. We have no test on such magnets, and in our tests on four magnetic dioxides of actinides HSE06 missed the measured gap by 0.3 eV on average.", "Coordinates of k are in the reciprocal axes of the conventional cell.", "The remaining notes are on the crystal's structure and ground state.", "A partly filled 5f shell has several states in r²SCAN, and a calculation can end in one that is up to 0.1 eV per atom above the lowest, with another gap and another ranking of the magnetic orders.", "The ground state's moments on neptunium are the spins alone, without the orbital moments that spin–orbit coupling brings. The real moments on neptunium, and their order, may be quite different, or they may vanish.", "r²SCAN puts the filled 5f levels of neptunium too high and the empty ones too low, so the real gap may be much wider than r²SCAN's, as it was by 1.5 to 2 eV in our tests of three dioxides.", "With spin–orbit coupling a gap in r²SCAN+rVV10 is usually too narrow, so it needn't be nearer the real one than the gap without.", "r²SCAN+rVV10 can choose the wrong magnetic order, or give one to a crystal that really has none."], "caution": "The crystal's structure or ground state is in some doubt; see the notes after the results.", "values": {"refractive_index_at_long_wavelengths": 2.08, "electronic_permittivity": 4.34, "refractive_index_at_589_nm": 2.19, "refractive_index_at_589_nm_by_polarisation": {"across c": 2.19, "along c": 2.2}, "birefringence_at_long_wavelengths": 0.002, "birefringence_at_589_nm": 0.011, "abbe_number": null, "onset_of_direct_absorption_at_1_per_μm_eV": 2.71, "onset_above_band_gap_eV": 0.17, "onset_of_direct_absorption_at_10_per_μm_eV": 3.54, "direct_absorption_at_589_nm_per_μm": 0, "efficiency_of_an_ideal_solar_cell_0.5_μm_thick_by_direct_absorption_percent": 7.9}, "structure": {"cell": {"a": 6.979, "c": 19.492}, "sites": [["Pb", "3a", 0, 0, 0], ["Np", "3b", 0, 0, 0.5], ["Br", "18f", -0.006, 0.3562, 0.086]], "relaxed_in": "r²SCAN+rVV10", "starting_structure": "a calculated one from the Alexandria database"}, "ground_state": {"method": "r²SCAN+rVV10", "program": "dft", "energy_above_hull_meV_per_atom": 0, "magnetic_order": "ferromagnetic", "kind_of_order_is_decided_in_this_method": false}, "notes_on_the_results": {"notes": ["Every transition is moved up by 1.14 eV, which makes the least direct gap 2.71 eV, as in HSE06. The band gap in HSE06 is 2.53 eV, and without phonons nothing is absorbed between the two.", "The transition across r²SCAN+rVV10's least direct gap, at a point near k = (0.33, 0, 1.17), is weak: its Kane energy 2|p|²/m is 0.02 eV, as a mean over polarisations (0.01 across c and 0.04 along c). The first transition at that point whose mean Kane energy is 1 eV or more lies 2.19 eV higher.", "Up to 10 eV, the mean ε₂, smoothed by 0.1 eV, has peaks of 0.94 at 2.9 eV, 1.2 at 3.6 eV, 1.5 at 4.1 eV and 6.4 at 6.2 eV.", "The mean index rises by 0.1334 from 656 to 486 nm, for an Abbe number of 9.0, which doesn't count, since the crystal absorbs at or near those wavelengths.", "Sunlight (AM1.5G) offers 5.8 mA/cm² above the band gap of 2.53 eV, of which a film 500 nm thick on a mirror, with no reflection at its front, absorbs 3.9 by direct transitions. With only the radiative loss of a perfect absorber with that gap, a film's efficiency would be 7.9%.", "The remaining notes are on the crystal's structure and ground state.", "The magnetic order is undecided, since the lowest states are too close to rank with confidence.", "The gap depends on the order: in r²SCAN+rVV10 and on the same k-points, another state, with opposed spins and no net moment, has a gap that is 0.07 eV wider."]}, "run_times": {"this_property": ["HSE06 single point with band energies, 2 runs (8 atoms, 3×3×3 k-mesh, bands at 4 k-points, spin-polarised): 87 s to 4.9 min each on 16 vCPUs (Intel Xeon).", "PBEsol+U single point, 2 runs (8 atoms, 16 k-points, spin-polarised): 9 to 13 s each on 4 vCPUs (Intel Xeon).", "PBEsol+U search for the lowest filling of the orbitals (8 atoms, 16 k-points, spin-polarised, light settings): 29 s on 4 vCPUs (Intel Xeon).", "r²SCAN+rVV10 single point with independent-particle optics, 2 runs (8 atoms, 200 k-points, spin-polarised): 81 s (1 k-point for the optics, 29 empty bands) and 3.5 min (60 empty bands, k·p interpolation between the k-points) on 16 vCPUs (Intel Xeon).", "Together these used 3.1 vCPU-hours."]}}